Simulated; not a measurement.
{"material": "amorphous SiO₂/largely crystalline HfO₂ with an oxide layer of 75% Ga and 25% Y", "family": "dipole layers between amorphous silica and largely crystalline hafnia", "design": {"dopant": "Ga", "codopant": "Y", "share": 25}, "added_cations_1e14_per_cm2": {"Ga": 5.44, "Y": 1.81}, "method": "Learned potentials made this structure. NEP89 quenched the two films, and PET-MAD relaxed them, and then, with every mass set to 25 u, melted the middle of the stack at 5000 K, held it at 3200 K for 4.5 ps, cooled it to 1400 K in 9 ps and then to 100 K, and relaxed it. r²SCAN at 500 eV (PAW, Γ point, dipole correction) then relaxed it for up to 12 steps, towards 0.12 eV/Å. Atoms tagged 0 stayed where the potentials put them, and those tagged 2 moved as one body. The undoped stacks' and crystalline oxides' values were calculated beforehand in the DFT code, with the same PAW files. A threshold shift is the vacuum step of a blank, which is the same stack with a layer of HfO₂, less this stack's.", "check_against_measurements": "This method missed its check: for six elements, differences between mean shifts were 0.32 V off, where 0.25 was allowed and predicting no change gives 0.44. That supports a large change's direction, and not its size. The other quantities are unchecked. No measured shift was compared for Ga. Measured with Y alone, in other stacks: −0.14 V for 0.1 nm of its oxide, and −0.22 V for 0.7 nm (Zheng et al., IEEE Transactions on Electron Devices, 2022).", "limits": "There is no silicon channel, gate metal or fixed charge, and the layer was put at the interface by hand. The potentials have no explicit long-range electrostatics. PET-MAD's energies favour large dipoles more than r²SCAN's do, so it probably exaggerates differences between layers. The slab's free faces can set its gap. The melt's height is fixed by an assumed volume for each oxide, which the added thickness mostly repeats.", "note": "This is one small glass. Its step scatters from glass to glass by 0.6 to 1.2 V, depending on the layer, so only the mean of many is a prediction. A state's shares are as the DFT code divides it among the atoms, and another division would give other shares.", "zero_of_the_shifts": "The blank only adds HfO₂ to HfO₂, which should shift nothing, yet its vacuum step lies 0.26 ± 0.05 V from that of the stack with no layer, for an unknown cause. So the zero of these shifts is unsure by about that much, and those from the blank were mostly more negative than the measured ones. This layer's mean shift is negative from the blank and positive from the stack with no layer, so the calculation doesn't show which way it moves a threshold.", "threshold_shift_of_all_cells_V": {"mean": -0.03, "standard_error": 0.063, "cells": 128, "mean_from_the_stack_with_no_layer": 0.234}, "r2SCAN": {"vacuum_step_hafnia_less_silica_eV": -1.549, "slab_gap_eV": 3.802, "highest_filled_state_shares": {"Si": 0.0, "O": 0.95, "Hf": 0.05, "Ga": 0.0, "Y": 0.0}, "lowest_empty_state_shares": {"Si": 0.01, "O": 0.56, "Hf": 0.23, "Ga": 0.16, "Y": 0.03}, "threshold_shift_V": -0.077, "largest_force_left_eV_per_angstrom": 0.085, "dopants": {"Ga": {"effective_coordination_number": 4.17, "oxygen_bond_angstrom": 1.87, "share_of_its_oxygens_on_Si": 0.3, "share_of_its_oxygens_on_Hf": 0.74}, "Y": {"effective_coordination_number": 4.5, "oxygen_bond_angstrom": 2.241, "share_of_its_oxygens_on_Si": 0.4, "share_of_its_oxygens_on_Hf": 0.8}}, "Si_O_Si_bridges": 40, "oxygens_on_one_Si": 16, "O_O_bonds": 0}, "structure_from_the_learned_potentials": {"cell_angstrom": [10.5, 10.5, 29.0], "elements": "Si Si O O Si O O Si O Si Si Si O O O O Si Si O O O O Si O O O O O Si O Si O O O O O Si O Si O Si O O O O O O O O O Si O Si Si Si Si O Si O O O O O Si Si O O O O O O Si O O O O O O Hf O O O O O Hf O O Hf O Hf O O Hf O O O Hf Hf O Hf Hf O O Hf O O O O Hf Hf O Hf Hf Hf O O O O Hf O O O O O O O Hf O Hf Hf O O Hf O O O O Hf Hf Hf O Hf O O Ga O O O Ga Ga O O O Y O Ga Ga O O O O Y O Ga", "tags": "10011110111001011101001010100101101010011100011111101000111000010011101011221221211222222111112112122221121222212121111222111111212221212121112211111111111111111111", "positions_angstrom": [[7.566, 6.322, 14.372], [10.06, 7.42, 6.463], [2.42, 7.739, 7.601], [3.449, 7.988, 9.934], [7.807, 2.472, 11.699], [0.758, 3.415, 9.669], [7.051, 3.635, 10.808], [6.4, 3.985, 7.009], [5.354, 9.978, 10.57], [2.141, 1.483, 12.163], [9.356, 3.548, 17.107], [7.18, 6.887, 6.157], [9.618, 8.591, 7.515], [4.38, 8.381, 12.357], [2.889, 2.609, 8.526], [0.434, 9.32, 9.685], [10.224, 3.867, 10.796], [7.653, 4.699, 9.744], [6.654, 5.325, 6.067], [0.311, 4.598, 12.074], [2.307, 5.9, 5.806], [6.117, 7.909, 5.426], [4.239, 3.284, 11.358], [0.992, 3.598, 7.0], [4.24, 4.351, 10.134], [8.722, 7.001, 5.597], [9.302, 7.538, 10.993], [6.251, 1.048, 8.573], [8.091, 9.01, 7.88], [4.952, 3.663, 12.763], [3.432, 8.661, 8.452], [1.854, 0.717, 10.771], [9.367, 2.6, 11.343], [0.709, 1.144, 8.447], [4.811, 1.952, 10.656], [4.889, 4.062, 7.579], [7.806, 6.974, 11.353], [2.571, 5.163, 8.28], [4.986, 8.916, 6.051], [1.95, 8.583, 12.19], [1.456, 0.042, 9.367], [9.559, 9.89, 11.876], [0.806, 8.001, 5.559], [0.138, 6.085, 7.224], [6.625, 2.439, 6.428], [6.124, 10.064, 13.28], [9.227, 4.86, 9.999], [7.802, 6.167, 12.776], [7.879, 2.958, 17.491], [7.072, 6.151, 10.177], [3.115, 7.692, 11.482], [2.778, 10.134, 8.444], [9.508, 9.14, 10.476], [1.266, 2.675, 8.334], [3.678, 4.028, 8.646], [6.469, 0.862, 6.949], [2.999, 6.143, 11.874], [5.722, 9.239, 11.953], [7.258, 1.1, 11.051], [7.447, 4.266, 8.209], [7.717, 10.283, 6.892], [4.834, 8.659, 7.657], [3.55, 8.438, 5.365], [5.93, 0.929, 10.148], [1.484, 5.181, 7.054], [7.299, 7.582, 7.642], [0.798, 1.683, 13.058], [8.243, 9.424, 9.445], [8.981, 6.614, 15.033], [5.354, 0.035, 6.024], [6.921, 8.25, 11.673], [2.321, 7.546, 5.987], [7.362, 7.604, 20.017], [1.679, 4.36, 14.494], [3.711, 4.378, 23.584], [6.157, 7.872, 23.632], [2.98, 2.905, 17.765], [6.476, 6.12, 21.82], [7.593, 0.873, 22.1], [2.499, 4.44, 19.933], [3.756, 6.117, 21.624], [7.527, 0.804, 19.827], [0.614, 10.229, 17.27], [9.01, 9.62, 21.623], [7.594, 4.372, 22.106], [8.964, 7.873, 23.581], [3.71, 0.873, 23.575], [2.345, 7.87, 22.102], [6.152, 0.868, 23.625], [3.748, 2.884, 19.563], [6.406, 9.97, 17.125], [1.846, 5.366, 16.935], [3.378, 9.435, 19.33], [10.4, 2.642, 17.973], [8.958, 0.875, 23.576], [5.672, 1.395, 15.413], [2.17, 6.221, 18.836], [10.258, 6.12, 23.209], [1.734, 2.146, 15.854], [2.345, 4.372, 22.106], [5.01, 9.618, 23.203], [6.475, 2.623, 21.818], [1.23, 9.621, 21.822], [5.906, 3.211, 14.389], [2.57, 0.975, 19.728], [6.155, 4.368, 23.635], [0.245, 6.543, 19.184], [9.004, 2.626, 21.624], [5.007, 6.119, 23.211], [2.342, 0.872, 22.104], [3.755, 2.628, 21.625], [8.849, 6.349, 19.045], [7.596, 7.87, 22.105], [7.057, 2.725, 19.268], [1.226, 6.12, 21.815], [3.918, 8.941, 15.117], [4.268, 5.995, 18.417], [2.454, 7.874, 20.082], [0.276, 5.865, 15.603], [8.962, 4.378, 23.581], [3.758, 9.618, 21.619], [1.225, 2.621, 21.814], [0.537, 7.78, 16.302], [6.556, 7.557, 14.923], [5.337, 1.8, 18.586], [5.226, 8.928, 19.267], [2.254, 9.133, 16.256], [8.688, 8.446, 18.106], [10.257, 9.62, 23.211], [5.8, 5.992, 19.646], [0.907, 7.868, 23.631], [0.901, 0.872, 23.633], [5.007, 2.621, 23.21], [6.775, 5.023, 14.965], [0.905, 4.368, 23.632], [7.771, 4.647, 19.895], [3.714, 7.871, 23.574], [7.126, 9.451, 19.037], [10.256, 2.621, 23.208], [6.711, 9.608, 15.089], [5.43, 3.99, 19.772], [1.474, 1.487, 17.75], [6.481, 9.619, 21.812], [9.004, 6.123, 21.623], [0.654, 2.741, 14.464], [9.836, 3.618, 15.516], [3.317, 0.704, 12.956], [4.456, 4.227, 15.685], [3.046, 9.519, 13.526], [9.726, 9.032, 16.724], [3.334, 0.094, 17.391], [6.808, 6.175, 17.95], [2.701, 2.99, 11.819], [5.281, 6.158, 16.42], [8.702, 9.536, 15.227], [1.7, 5.383, 12.852], [5.045, 0.845, 17.03], [9.411, 5.148, 17.418], [1.397, 9.696, 14.526], [0.896, 6.692, 13.899], [7.454, 2.613, 13.272], [10.413, 8.662, 13.397], [2.861, 8.023, 17.776], [2.717, 3.86, 16.128]]}, "structure_after_r2SCAN": {"cell_angstrom": [10.5, 10.5, 29.0], "elements": "Si Si O O Si O O Si O Si Si Si O O O O Si Si O O O O Si O O O O O Si O Si O O O O O Si O Si O Si O O O O O O O O O Si O Si Si Si Si O Si O O O O O Si Si O O O O O O Si O O O O O O Hf O O O O O Hf O O Hf O Hf O O Hf O O O Hf Hf O Hf Hf O O Hf O O O O Hf Hf O Hf Hf Hf O O O O Hf O O O O O O O Hf O Hf Hf O O Hf O O O O Hf Hf Hf O Hf O O Ga O O O Ga Ga O O O Y O Ga Ga O O O O Y O Ga", "tags": "10011110111001011101001010100101101010011100011111101000111000010011101011221221211222222111112112122221121222212121111222111111212221212121112211111111111111111111", "positions_angstrom": [[7.708, 6.345, 14.312], [10.06, 7.42, 6.463], [2.42, 7.739, 7.601], [3.511, 7.972, 9.911], [7.861, 2.46, 11.666], [0.783, 3.44, 9.658], [7.081, 3.616, 10.79], [6.4, 3.985, 7.009], [5.412, 9.952, 10.548], [2.208, 1.497, 12.133], [9.499, 3.589, 17.016], [7.18, 6.887, 6.157], [9.618, 8.591, 7.515], [4.477, 8.352, 12.332], [2.889, 2.609, 8.526], [0.46, 9.328, 9.678], [10.251, 3.873, 10.786], [7.664, 4.695, 9.737], [6.654, 5.325, 6.067], [0.363, 4.585, 12.065], [2.307, 5.9, 5.806], [6.117, 7.909, 5.426], [4.304, 3.286, 11.347], [0.992, 3.598, 7.0], [4.282, 4.34, 10.115], [8.722, 7.001, 5.597], [9.348, 7.507, 10.888], [6.251, 1.048, 8.573], [8.091, 9.01, 7.88], [5.034, 3.687, 12.734], [3.432, 8.661, 8.452], [1.9, 0.736, 10.748], [9.415, 2.585, 11.296], [0.709, 1.144, 8.447], [4.85, 1.934, 10.668], [4.889, 4.062, 7.579], [7.868, 6.957, 11.302], [2.571, 5.163, 8.28], [4.986, 8.916, 6.051], [2.048, 8.592, 12.144], [1.469, 0.051, 9.362], [9.582, 9.83, 11.874], [0.806, 8.001, 5.559], [0.138, 6.085, 7.224], [6.625, 2.439, 6.428], [6.207, 10.079, 13.231], [9.236, 4.866, 10.014], [7.899, 6.144, 12.717], [8.021, 3.002, 17.385], [7.07, 6.142, 10.159], [3.203, 7.681, 11.457], [2.778, 10.134, 8.444], [9.534, 9.121, 10.451], [1.266, 2.675, 8.334], [3.678, 4.028, 8.646], [6.469, 0.862, 6.949], [3.095, 6.13, 11.831], [5.81, 9.224, 11.927], [7.308, 1.089, 11.027], [7.447, 4.266, 8.209], [7.717, 10.283, 6.892], [4.834, 8.659, 7.657], [3.55, 8.438, 5.365], [5.966, 0.916, 10.148], [1.484, 5.181, 7.054], [7.299, 7.582, 7.642], [0.86, 1.685, 13.017], [8.261, 9.437, 9.438], [9.138, 6.648, 14.933], [5.354, 0.035, 6.024], [7.016, 8.245, 11.661], [2.321, 7.546, 5.987], [7.564, 7.653, 19.912], [1.811, 4.365, 14.43], [3.948, 4.432, 23.465], [6.394, 7.927, 23.513], [3.139, 2.938, 17.672], [6.713, 6.175, 21.701], [7.83, 0.927, 21.981], [2.702, 4.496, 19.831], [3.992, 6.172, 21.505], [7.714, 0.852, 19.722], [0.786, 10.273, 17.202], [9.247, 9.674, 21.504], [7.831, 4.426, 21.987], [9.201, 7.927, 23.462], [3.947, 0.928, 23.456], [2.582, 7.924, 21.983], [6.388, 0.922, 23.506], [3.943, 2.937, 19.447], [6.565, 10.011, 17.043], [2.018, 5.409, 16.848], [3.575, 9.478, 19.217], [10.543, 2.685, 17.883], [9.195, 0.929, 23.457], [5.834, 1.438, 15.339], [2.349, 6.271, 18.742], [10.495, 6.174, 23.09], [1.869, 2.158, 15.785], [2.582, 4.426, 21.987], [5.247, 9.673, 23.084], [6.712, 2.677, 21.699], [1.467, 9.675, 21.703], [6.022, 3.259, 14.346], [2.773, 1.026, 19.64], [6.392, 4.422, 23.516], [0.426, 6.644, 19.041], [9.241, 2.68, 21.505], [5.244, 6.173, 23.092], [2.578, 0.927, 21.985], [3.992, 2.683, 21.506], [9.04, 6.396, 18.949], [7.833, 7.924, 21.986], [7.238, 2.777, 19.179], [1.463, 6.174, 21.696], [4.059, 8.95, 15.04], [4.445, 6.043, 18.33], [2.662, 7.918, 19.974], [0.43, 5.889, 15.537], [9.199, 4.432, 23.462], [3.995, 9.672, 21.5], [1.462, 2.675, 21.695], [0.682, 7.811, 16.216], [6.715, 7.596, 14.843], [5.523, 1.85, 18.486], [5.415, 8.95, 19.173], [2.408, 9.167, 16.181], [8.855, 8.511, 18.006], [10.494, 9.674, 23.092], [5.988, 6.051, 19.535], [1.144, 7.923, 23.512], [1.138, 0.927, 23.514], [5.244, 2.675, 23.091], [6.92, 5.056, 14.923], [1.142, 4.423, 23.513], [7.981, 4.689, 19.784], [3.951, 7.926, 23.455], [7.31, 9.496, 18.943], [10.493, 2.676, 23.089], [6.871, 9.648, 15.016], [5.624, 4.049, 19.657], [1.62, 1.529, 17.685], [6.718, 9.674, 21.693], [9.241, 6.177, 21.504], [0.774, 2.758, 14.411], [9.96, 3.65, 15.43], [3.399, 0.73, 12.912], [4.596, 4.269, 15.624], [3.155, 9.535, 13.463], [9.906, 9.089, 16.638], [3.502, 0.134, 17.296], [6.974, 6.247, 17.835], [2.762, 3.013, 11.811], [5.402, 6.222, 16.328], [8.856, 9.568, 15.149], [1.788, 5.366, 12.782], [5.203, 0.885, 16.946], [9.579, 5.186, 17.334], [1.521, 9.72, 14.468], [1.038, 6.701, 13.829], [7.548, 2.615, 13.241], [10.52, 8.659, 13.378], [3.045, 8.051, 17.675], [2.858, 3.878, 16.042]]}, "run_times": ["melt and quench of 2 cells with the learned potential PET-MAD, 64 runs (164 atoms): 2,656 to 9,174 s each on 4 vCPUs (AMD EPYC, Intel Xeon).", "r²SCAN relaxation, 128 runs (164 atoms): 116 to 869 s each on 16 vCPUs (AMD EPYC, Intel Xeon).", "HSE06 single point, 4 runs (164 atoms): 796 to 1,583 s each on 16 vCPUs (Intel Xeon)."]}